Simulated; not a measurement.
{"formula": "Sc5Ge3", "space_group": "P6_3/mcm", "property": "surface energy and work function", "of": {"face": "(1 0 -1 1)", "termination": "half a plane of Sc, with Ge at 0.60 Å, Sc at 0.71 Å, ScGe at 1.08 Å, Sc at 1.45 Å, Ge at 1.56 Å, 2 Sc at 2.20 Å and Ge at 2.84 Å beneath it as cut"}, "method": {"name": "r²SCAN on a slab", "program": "dft", "known_error": "In our r²SCAN tests, work functions were 0.2 eV too low on average and up to 0.7 (37 faces of 16 crystals), and five elements' mean surface energies within 21% of measurement; compounds' are untested."}, "notes": ["The surface stress is rough: in our test on one face of a metal, it went from 0.8 to 1.9 N/m with the mesh and the thickness.", "The cut leaves half of one plane on each side, and a face that ends in a whole plane can have very different values.", "The cut breaks 25.0 Sc–Ge (2.72 to 3.19 Å) and 25.0 Sc–Sc (2.95 to 3.52 Å) bonds per nm², for the two new faces together.", "The slab is bare and stoichiometric. A learned potential (PET-OMat) chose its cut and starting positions, from which r²SCAN relaxed it. A reconstruction may have been missed, and no other thickness was tried."], "values": {"surface_energy_J_per_m2": 1.64, "work_function_eV": 3.16, "tensile_surface_stress_averaged_over_directions_N_per_m": 0.9, "outer_atoms_move_out_from_slab_middle_A": {"Sc": -0.3}}, "structure": {"cell": {"a": 7.936, "c": 5.902}, "sites": [["Sc", "4d", "1/3", "2/3", 0], ["Sc", "6g", 0.2412, 0, 0.25], ["Ge", "6g", 0.6072, 0, 0.25]], "relaxed_in": "r²SCAN", "starting_structure": "a calculated one from the Materials Project", "slab": {"atoms": 48, "thickness_A": 13.4, "surface_cell": {"a": 7.94, "b": 9.89, "gamma": 66.3}}}, "ground_state": {"method": "r²SCAN", "program": "dft", "energy_above_hull_meV_per_atom": 0, "magnetic_order": "none"}, "notes_on_the_results": {"notes": ["Another cut of this face gives 1.62 J/m²."]}, "run_times": {"this_property": ["The learned potential PET-OMat, first guess at the structure, which DFT may not use (16 atoms): 13 s on 4 vCPUs (AMD EPYC).", "The learned potential PET-OMat, screening and relaxations of candidate slabs, 3 runs (at most 112 atoms): from 52 s (1 face) to 2.5 min (12 faces) on 16 vCPUs, summing to 4.6 min.", "r²SCAN relaxation in a fixed cell, 5 runs (cell with vacuum): from 57 s (32 atoms, 25 k-points, 4 steps) to 13 min (48 atoms, 20 k-points, 6 steps) on 16 vCPUs, summing to 27 min.", "r²SCAN single point, 8 runs: from 7 s (16 atoms, 539 k-points) to 4.0 min (48 atoms, 42 k-points, cell with vacuum) on 16 vCPUs, summing to 13 min.", "Together these used 12 vCPU-hours.", "These runs were for 5 cuts of its faces together."]}}